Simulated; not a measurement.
{"formula": "Cu4HfSe4", "space_group": "I-42m", "property": "electronic permittivity and Born charges", "method": {"name": "HSE06 perturbation theory, with the ions held, on the structure from r²SCAN", "program": "dft", "known_error": "In our tests of HSE06 on 19 crystals without moments, the electronic permittivity was typically 2% from the measured one, and at worst 35% too low."}, "notes": ["The indices and the reflectance, at normal incidence, hold well below the gap and above the vibrations, and the polarisability is by Clausius and Mossotti's relation. A single permittivity is a mean over directions, and the single index and the reflectance follow from the mean electronic permittivity. The principal indices are listed lowest first, and the birefringence is their spread.", "Tensors have x along a and y in the plane of a and b, and a Born tensor is that of the atom at its site's listed position, with a row for each direction of the field. An element's sites are numbered in the structure's order.", "The structure's stability wasn't tested in HSE06.", "The values leave out spin–orbit coupling.", "The remaining notes are on the crystal's structure and ground state.", "r²SCAN puts Cu's and Ag's filled d levels too high, so such a compound's gap is typically 0.6 to 1.1 eV too narrow, and can close."], "values": {"electronic_permittivity": 7.06, "refractive_index": 2.66, "principal_refractive_indices": [2.655, 2.655, 2.66], "birefringence": 0.005, "reflectance_below_the_gap": 0.205, "electronic_polarisability_Å3_per_formula_unit": 29.7, "electronic_permittivity_tensor": [[7.05, 0, 0], [0, 7.05, 0], [0, 0, 7.07]], "born_charges_e": [{"site": "Cu1", "mean": 0.57, "tensor": [[0.69, 0, 0], [0, 0.36, 0], [0, 0, 0.65]]}, {"site": "Cu2", "mean": 0.9, "tensor": [[0.97, 0.16, 0], [0.16, 0.97, 0], [0, 0, 0.77]]}, {"site": "Hf", "mean": 2.43, "tensor": [[2.44, 0, 0], [0, 2.44, 0], [0, 0, 2.42]]}, {"site": "Se", "mean": -1.34, "tensor": [[-1.36, -0.49, -0.53], [-0.49, -1.36, -0.53], [-0.45, -0.45, -1.32]]}]}, "structure": {"cell": {"a": 5.704, "c": 11.436}, "sites": [["Cu", "4c", 0, 0.5, 0], ["Cu", "4e", 0, 0, 0.2449], ["Hf", "2a", 0, 0, 0], ["Se", "8i", 0.2446, 0.2446, 0.3729]], "relaxed_in": "r²SCAN", "starting_structure": "a calculated one from the Alexandria database"}, "ground_state": {"method": "r²SCAN", "program": "dft", "energy_above_hull_meV_per_atom": 48, "magnetic_order": "none"}, "run_times": {"this_property": ["HSE06 single point (9 atoms, 3×3×3 k-mesh): 19 s on 16 vCPUs (AMD EPYC).", "HSE06 DFPT permittivity and Born charges with their ground state (9 atoms, 3×3×3 k-mesh, further k-points of its own for the field's response): 80 s on 16 vCPUs (AMD EPYC).", "Together these used 26 vCPU-minutes."]}}